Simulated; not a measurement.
{"formula": "K2WO4", "space_group": "C2/m", "property": "relaxed structure and ground state", "method": {"name": "revPBE+D3", "program": "dft", "in_general": "The crystal is relaxed with density functional theory in a plane-wave PAW code, using revPBE+D3, with spin. That is revPBE, a GGA functional, with the D3(BJ) correction for dispersion forces. DFT starts from a learned potential's guess (PET-MAD or PET-OMat) where that lies near the starting structure, and from the starting structure too where the guess goes far. A few collinear magnetic orders are tried wherever a moment survives, and the relaxation keeps the starting symmetry unless such an order lowers it. All this is at 0 K, for perfectly ordered crystals, without zero-point energy, spin–orbit coupling or a Hubbard U."}, "values": {"volume_Å3_per_atom": 18.85, "density_g_per_cm3": 4.1, "formation_energy_eV_per_atom": -2.181, "band_gap_eV": 4.83, "least_direct_gap_eV": 5.01, "magnetic_order": "none"}, "structure": {"cell": {"a": 12.479, "b": 6.166, "c": 7.606, "beta": 115.61}, "sites": [["K", "4i", 0.0082, 0, 0.2355], ["K", "4i", 0.3441, 0, 0.2532], ["W", "4i", 0.3243, 0, 0.7727], ["O", "4i", 0.1678, 0, 0.6141], ["O", "4i", 0.4127, 0, 0.6387], ["O", "8j", 0.1429, 0.2628, 0.0765]], "relaxed_in": "revPBE+D3", "starting_structure": "a measured one from the Crystallography Open Database", "before_relaxation": {"space_group": "C2/m", "cell": {"a": 12.39, "b": 6.105, "c": 7.56, "beta": 115.96}, "sites": [["K", "4i", 0.01, 0, 0.235], ["K", "4i", 0.346, 0, 0.259], ["W", "4i", 0.3245, 0, 0.7725], ["O", "4i", 0.164, 0, 0.623], ["O", "4i", 0.416, 0, 0.649], ["O", "8j", 0.141, 0.261, 0.074]]}}, "measured": ["Measured at an unlisted temperature: a = 12.390 Å, b = 6.105 Å, c = 7.560 Å and β = 115.96° (Koster et al., Acta Crystallographica B 25, 1704, 1969; COD 2107025). The relaxed volume is 2.6% larger. In the measured cell, the relaxed fractional coordinates put every atom within 0.10 Å of its measured place."], "notes_on_the_results": {"notes": ["Relaxed K₂WO₄: space group C2/m, 14 atoms in the primitive cell, 18.85 Å³ per atom, 4.10 g/cm³", "Neighbours: K1 has 8 O at 2.70 to 3.25 Å. K2 has 8 O at 2.68 to 3.27 Å. W has 4 O (2 at 1.79 and 2 at 1.80 Å) [WO₄ tetrahedron]. O1 has 1 W at 1.80 Å and 4 K (1 at 2.70, 1 at 2.88 and 2 at 3.27 Å). O2 has 1 W at 1.80 Å and 4 K (1 at 2.68, 1 at 2.78 and 2 at 3.25 Å). O3 has 1 W at 1.79 Å and 4 K at 2.80 to 2.97 Å. The shortest K–K distance is 3.50 Å and K–W 3.56 Å.", "Formation energy: −2.181 eV per atom, from bcc K (space group Im-3m), bcc W (space group Im-3m) and O₂ molecules.", "Magnetism: no moments survive from a start with parallel spins.", "Band gap (revPBE+D3): 4.83 eV, indirect, from the zone-boundary point k = (1, 0, −0.5) to Γ. The least direct gap is 5.01 eV, at Γ. Here k is in the reciprocal axes of the conventional cell."]}, "run_times": {"this_calculation": ["revPBE+D3 single point, 2 runs (14 atoms): 8 s (36 k-points, spin-polarised) and 13 s (180 k-points) on 4 vCPUs (AMD EPYC).", "revPBE+D3 relaxation (14 atoms, 36 k-points, 6 steps): 10 s on 4 vCPUs (AMD EPYC).", "revPBE+D3 single point with band energies, 2 runs (14 atoms, 36 k-points): 5 s (bands at 10 k-points) and 11 s (bands at 89 k-points) on 4 vCPUs (AMD EPYC).", "s-dftd3, D3 dispersion energies at several volumes (14 atoms): 1 s on 4 vCPUs (AMD EPYC).", "Together these used 3.2 vCPU-minutes."]}}